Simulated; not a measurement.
{"formula": "Mg3InGa3", "space_group": "C2/m", "property": "orbital make-up of the electronic states", "method": {"name": "r²SCAN, with Löwdin's projections of the states", "program": "our DFT code", "known_error": "In our tests on 61 crystals, our DFT code and VASP agreed within 0.05 eV on a centre and 1 point on a share nine times in ten, but another choice of orbitals often changes a share by 10 to 60% of itself, and typically moves a centre by 0.1 eV, or by 0.3 for an early metal's d and 0.7 for a metal's p."}, "notes": ["Our DFT code projects the states on free atoms' orbitals, made orthogonal by Löwdin's method, and our own script averages over energy, so counts and shares are approximate.", "A shell's centre is the mean energy of the middle 80% of its filled states, over all its element's atoms, and its marks are the means around their 10% and 90% points. Its count includes its share of the bonds, so a formally empty shell has one too.", "Energies are from the Fermi level, and states are counted down to −17 eV. A shell may have gaps between its marks, so its centre is a mean and needn't be a level. Weight in a distant band can pull a mark far out, and the centre too.", "Densities of states are of both spins, and are converged to about 5%, except beside narrow peaks and in dips. Those at the Fermi level are averaged over about 0.1 eV, so beside a steep edge they take in its tail.", "The rest of the states lies in shells that aren't named, such as most elements' outer s, or in no orbital, as between the atoms. Most metals' empty p shells aren't projected on, so their neighbours' counts and shares take in part of that weight.", "These states are calculated without spin–orbit coupling, which would split In 5p."], "structure": {"cell": {"a": 7.285, "b": 9.648, "c": 8.624, "beta": 102.74}, "sites": [["Mg", "4g", 0, 0.1901, 0], ["Mg", "4h", 0, 0.2182, 0.5], ["Mg", "4i", 0.3784, 0, 0.1234], ["In", "4i", 0.3143, 0, 0.5285], ["Ga", "4i", 0.0568, 0, 0.2515], ["Ga", "8j", 0.2573, 0.1478, 0.7932]], "relaxed_in": "r²SCAN", "starting_structure": "a calculated one from the Alexandria database"}, "values": {"filled_shells": {"In 5s": {"electrons_per_atom": 1.2, "centre_eV": -5.99, "lower_mark_eV": -9.3, "upper_mark_eV": -1.8}, "In 5p": {"electrons_per_atom": 2.5, "centre_eV": -3.29, "lower_mark_eV": -7.6, "upper_mark_eV": -0.6}, "Ga 4s": {"electrons_per_atom": 1.4, "centre_eV": -5.93, "lower_mark_eV": -9.3, "upper_mark_eV": -1.6}, "Ga 4p": {"electrons_per_atom": 2.7, "centre_eV": -2.82, "lower_mark_eV": -7.0, "upper_mark_eV": -0.5}}, "states_at_the_fermi_level_per_eV_per_atom": 0.37, "mean_states_per_eV_per_atom_in_ranges_from_the_fermi_level": {"−1.5 to 0 eV": 0.39, "−0.3 to 0 eV": 0.38, "0 to 0.3 eV": 0.35, "0 to 1.5 eV": 0.3}, "shares_at_the_fermi_level_percent": {"Ga 4p": 63, "In 5p": 13, "Ga 4s": 9, "In 5s": 1, "the rest": 13}, "states_at_the_fermi_level_per_eV_per_atom_of_its_element": {"In 5s": 0.037, "In 5p": 0.33, "Ga 4s": 0.08, "Ga 4p": 0.54}}, "ground_state": {"method": "r²SCAN", "program": "our DFT code", "energy_above_hull_meV_per_atom": 114, "magnetic_order": "none"}, "notes_on_the_results": {"notes": ["Within 1.5 eV of the Fermi level the density of states, per eV and atom and averaged over about 0.1 eV, is highest (0.43) at −1.30 eV. Within 1.5 eV of the Fermi level it is lowest (0.21) at +0.75 eV."]}, "run_times": {"this_property": ["Our DFT code, r²SCAN single point with density of states (14 atoms, 180 k-points, 1,152-point k-mesh for the density of states): 96 s on 16 vCPUs (Intel Xeon)."]}}